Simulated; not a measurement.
{"formula": "MnSn2S4", "space_group": "Imma", "property": "relaxed structure and formation energy", "method": {"name": "r²SCAN", "program": "dft", "known_error": "On magnetic metals in our tests, it missed measured formation enthalpies by 0.08 eV per atom and volumes by 2% on average. Its competing phases and elements may have used any of our builds. Put on one zero, their energies agreed within 0.13 meV per atom in nine of ten, but about one magnetic run in fifty ended in another state."}, "notes": ["A learned potential took the relaxation's first steps, and DFT finished it. No distortion of lower symmetry was looked for, except any that an order of spins or orbitals brings, so the crystal may be unstable against one.", "The values with spin–orbit coupling rest on a further run, with no atom moved and the spins started along c. All the others leave it out.", "The hull is built from a list of measured and predicted phases of these elements, in the same method. Most of those were relaxed by a learned potential and then loosely by DFT, which in a few left the potential's cell as it was.", "In our tests the cohesive energies of 22 transition metals missed by 0.4 eV per atom on average, and a compound carries its elements' errors in proportion.", "The states at the Fermi level are averaged over about 0.1 eV.", "A label such as Sn1 counts that element's sites, in the structure's order.", "Our list of phases has no other structure of this formula, so none was compared.", "Without a U, r²SCAN can turn an insulating sulfide or selenide with moments into a metal, as r²SCAN did GaV₄S₈ in our tests, though most such metals had no gap in HSE06 either.", "r²SCAN can give a metal moments that are too large, or that the real one lacks, and can choose the wrong order."], "values": {"formation_energy_eV_per_atom": -0.559, "energy_above_hull_meV_per_atom": 112, "cohesive_energy_eV_per_atom": 3.64, "band_gap_eV": 0.0, "states_at_fermi_level_per_eV_per_atom": 0.35, "unenhanced_sommerfeld_coefficient_mJ_per_K2_per_mol_of_atoms": 0.83, "density_g_per_cm3": 4.44, "volume_Å3_per_atom": 22.45, "magnetic_order": "ferromagnetic", "kind_of_order_is_decided_in_this_method": true, "net_moment_μB_per_formula_unit": 4.28, "formation_energy_with_spin_orbit_eV_per_atom": -0.553, "band_gap_with_spin_orbit_eV": 0.0, "states_at_fermi_level_with_spin_orbit_per_eV_per_atom": 0.35, "dimensions_of_bonding": 3, "is_polar": false, "nearest_neighbours_Å": {"Mn–S": 2.49, "Sn–S": 2.6}, "neighbours": {"Mn": "6 S (4 at 2.49 and 2 at 2.59 Å) [MnS₆ octahedron, angles 83 to 97°]", "Sn1": "6 S (2 at 2.60 and 4 at 2.75 Å) [SnS₆ octahedron, angles 76 to 104°]", "Sn2": "4 S (2 at 2.62 and 2 at 2.72 Å) [SnS₄, with angles of 97, 101 and 157°]", "S1": "2 Mn at 2.49 Å and 2 Sn at 2.60 and 2.72 Å", "S2": "1 Mn at 2.59 Å and 3 Sn (1 at 2.62 and 2 at 2.75 Å)"}, "shortest_distances_of_other_pairs_Å": {"Mn–Mn": 3.72, "Mn–Sn": 3.75, "Sn–Sn": 3.76}, "lowest_mixture_of_other_formulas": [{"formula": "Sn2S3", "space_group": "Pnma", "share_of_atoms": 0.714, "formation_energy_eV_per_atom": -0.491, "structure_is_from": "the Materials Project"}, {"formula": "MnS", "space_group": "F-43m", "share_of_atoms": 0.286, "formation_energy_eV_per_atom": -1.12, "structure_is_from": "the Materials Project"}], "energy_above_that_mixture_meV_per_atom": 112}, "structure": {"cell": {"a": 7.44, "b": 8.644, "c": 9.772}, "sites": [["Mn", "4c", 0.25, 0.25, 0.25], ["Sn", "4a", 0, 0, 0], ["Sn", "4e", 0, 0.25, 0.6846], ["S", "8h", 0, 0.0585, 0.2609], ["S", "8i", 0.2274, 0.25, -0.0144]], "relaxed_in": "r²SCAN", "before_relaxation": {"source": "a calculated one from the Alexandria database", "space_group": "Imma", "cell": {"a": 7.217, "b": 8.637, "c": 10.24}, "sites": [["Mn", "4c", 0.25, 0.25, 0.25], ["Sn", "4a", 0, 0, 0], ["Sn", "4e", 0, 0.25, 0.6731], ["S", "8h", 0, 0.0661, 0.2549], ["S", "8i", 0.2421, 0.25, 0.0037]]}}, "notes_on_the_results": {"notes": ["Through its 6 S, Mn shares edges with 2 Mn and 4 Sn, and corners with 6 Sn. Through its 6 S, Sn1 shares edges with 4 Mn and 2 Sn, and corners with 6 Sn (Sn–S–Sn 90 to 121°). Through its 4 S, Sn2 shares corners with 6 Mn and 6 Sn (Sn–S–Sn 90 to 121°).", "The formation energy is relative to antiferromagnetic δ-Mn (lower in r²SCAN than its usual form), grey Sn and orthorhombic S₈.", "The MnS in the mixture lies 45 meV per atom below its usual form, which is in space group Fm-3m (COD 9008675)."]}, "run_times": {"relaxation_and_ground_state": ["The learned potential PET-OMat, first guess at the structure, which DFT may not use (14 atoms): 9 s on 4 vCPUs (AMD EPYC).", "r²SCAN single point, 2 runs (14 atoms, spin-polarised): 15 s (32 k-points) and 19 s (96 k-points, light settings) on 4 vCPUs (AMD EPYC).", "r²SCAN single point, 12 runs (spin-polarised): from 7 s (14 atoms, 96 k-points, light settings) to 71 s (56 atoms, 96 k-points) on 16 vCPUs (AMD EPYC), summing to 4.1 min.", "r²SCAN relaxation, 3 runs (spin-polarised): from 31 s (14 atoms, 144 k-points, 10 steps) to 70 s (56 atoms, 36 k-points, 7 steps) on 16 vCPUs, summing to 2.2 min.", "r²SCAN single point with band energies (14 atoms, 384 k-points, bands at 131 k-points, spin-polarised): 36 s on 16 vCPUs (AMD EPYC).", "r²SCAN single point with density of states (14 atoms, 4×4×4 k-mesh, 8×8×8 k-mesh for the density of states, spin-polarised): 15 s on 16 vCPUs (AMD EPYC).", "r²SCAN+SOC single point with density of states (14 atoms, 4×4×4 k-mesh, 8×8×8 k-mesh for the density of states): 39 s on 16 vCPUs (AMD EPYC).", "Together these used 2.1 vCPU-hours."]}}